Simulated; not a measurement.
{"material": "TiSb₂ on ZnO(10-10)", "family": "contacts to zinc oxide and gallium oxide", "design": {"semiconductor": "ZnO", "face": "(10-10)", "contact": "TiSb2"}, "name": "TiSb₂ on ZnO(10-10)", "semiconductor": "ZnO", "semiconductor_face": "(10-10)", "contact": "TiSb2", "contact_structure": "relaxed from COD 8100156", "contact_space_group": "I4/mcm", "spin": "none, so any magnetic order is left out", "terminating_element": null, "segregated_element": null, "method": "Periodic cells of alternating semiconductor and contact, each with two interfaces and its own orientation of the contact, which takes the strain. The learned potential PET-MAD chose each cell's endings and arrangement. Our DFT code then relaxed all but the semiconductor's middle in r²SCAN (PAW, 480 eV). A barrier joins r²SCAN's Fermi level to the bulk's HSE06 band edges through the electrostatic potential in that middle, with spin–orbit coupling in the valence edge. It and the interface energy are means of the cell's two interfaces. The interface energy is against the bulk semiconductor and the strained contact, whose strain energy is the learned potential's, at the chemical potentials given, which are in the middle of any range that is left free, and against the pure element for any added atoms. That with no reservoir has each cell at the potentials that favour it least, of those that the two crystals allow. A relaxation has settled once its forces are under 0.12 eV/Å and the next step promises under 0.03 eV, or once they are under 0.35 eV/Å and two steps have gained under 0.03 eV.", "check_against_measurements": {"summary": "This method failed its comparison with measurements on such contacts. Against published electron barriers of 28 contacts on ZnO and β-Ga₂O₃, it was 0.57 eV off (root mean square), and 0.28 eV too low on average. The difference between two contacts was 0.75 eV off, which is worse than the 0.25 eV of predicting none, as it makes barriers vary with the metal far more than measured ones do. Compounds and interface energies are unchecked. That comparison came before the search was made to favour stoichiometric faces, and a rerun of most of its cases was still worse than predicting none. The calculated gaps of ZnO and β-Ga₂O₃ are only 2.50 and 4.19 eV, against a measured 3.35 (as quoted in Allen's thesis, University of Canterbury, 2008) and 4.88 (as quoted by Mock et al., Physical Review B 96, 245205, 2017), so hole barriers are probably too low. So these values are this method's, and aren't known to be a real contact's.", "properties": {}}, "notes": ["every interface is clean and at 0 K; the search lets the outer 3 to 4 Å of each crystal mix, which for a reactive metal can take up most or all of the contact, as that may be only 11 Å thick", "the search is short and can miss the lowest arrangement, and the barriers have no image lowering or band bending", "the k-mesh is shifted to leave out the zone's centre, so states at a band's very edge aren't sampled; a negative barrier means that the Fermi level lies in the band, and its size is rough", "VASP supplied the band edges' small steps from the k-mesh to the true extrema, and the spin–orbit shift", "in choosing the cells, any more or less O than a stoichiometric face has was priced at whichever end of the semiconductor's range of chemical potentials favours it least"], "caution": "Some of these results are doubtful; see the notes after them.", "electron_barrier_eV": -0.47, "hole_barrier_eV": 2.97, "hse06_band_gap_eV": 2.5, "interface_energy_J_per_m2": -1.8, "interface_energy_with_no_reservoir_J_per_m2": 0.09, "values_are": "means over the cells", "cells_without_a_result": 0, "barrier_standard_error_eV": 0.27, "barrier_standard_error_is": "from the 0.27 eV by which such a contact's cells usually scatter", "chemical_potentials_against_the_elements_eV": {"Zn": -1.64, "O": -1.64, "Ti": -0.63, "Sb": -0.32}, "cells": [{"contact_face": "(110)", "contact_strains_percent": [-0.7, -7.0], "area_angstrom2": 50.8, "formula": "O49Sb24Ti18Zn44", "electron_barrier_eV": -0.47, "hole_barrier_eV": 2.97, "interface_energy_J_per_m2": -1.8, "rough_electron_barriers_at_the_semiconductors_upper_and_lower_faces_from_the_field_in_its_middle_eV": [-0.36, -0.59], "k_mesh": [6, 4, 1], "largest_force_eV_per_angstrom": 0.071, "relaxation_settled": true, "thickest_mixed_layer_angstrom": 3.6, "contact_atoms": 42, "contact_atoms_over_3.6_angstrom_from_the_semiconductors": 20, "structure_from_the_learned_potential": {"lattice_angstrom": [[0.0, 5.226, 0.0], [-9.716, 0.0, 0.0], [-1.995, -1.087, 39.571]], "species": ["Sb", "Sb", "Sb", "Sb", "Zn", "Sb", "Ti", "Ti", "O", "Sb", "O", "Ti", "Ti", "O", "O", "Ti", "Zn", "Zn", "O", "O", "O", "Zn", "O", "O", "O", "Zn", "Zn", "Zn", "O", "O", "O", "Zn", "Zn", "Zn", "Zn", "O", "Zn", "O", "Zn", "O", "Zn", "O", "Zn", "O", "Zn", "O", "Zn", "O", "Zn", "O", "Zn", "O", "Zn", "O", "Zn", "O", "Zn", "O", "Zn", "O", "Zn", "O", "Zn", "O", "Zn", "O", "Zn", "O", "Zn", "O", "Zn", "O", "Zn", "O", "Zn", "O", "Zn", "O", "Zn", "O", "Zn", "O", "Zn", "Zn", "Zn", "O", "O", "O", "O", "Zn", "Zn", "O", "Zn", "O", "Zn", "O", "Zn", "O", "Zn", "O", "O", "Ti", "Ti", "Ti", "Sb", "O", "O", "Ti", "Ti", "Sb", "Zn", "Sb", "Sb", "Sb", "Sb", "Sb", "Sb", "Ti", "Ti", "Ti", "Ti", "Sb", "Sb", "Sb", "Sb", "Sb", "Sb", "Sb", "Sb", "Ti", "Ti", "Ti", "Ti", "Sb", "Sb"], "cartesian_positions_angstrom": [[-0.486, 1.262, -15.008], [-8.575, 3.677, -14.928], [-3.534, 1.229, -14.848], [-5.112, 3.912, -14.79], [-6.162, 1.232, -13.584], [-8.464, 0.93, -12.425], [-7.26, 3.596, -12.32], [-4.301, 2.559, -12.204], [-3.305, 0.838, -11.759], [-1.43, 3.246, -11.627], [-5.534, 4.104, -11.654], [-4.922, 0.437, -10.737], [-1.973, 0.469, -10.512], [-7.926, 3.378, -10.268], [-4.69, 2.307, -10.153], [-8.214, 5.208, -10.034], [-0.126, 2.659, -9.432], [-3.036, 3.103, -9.414], [-3.383, 5.243, -9.351], [-0.189, 0.612, -9.337], [-6.572, 0.545, -9.329], [-6.384, 2.629, -9.282], [-9.695, 3.194, -7.574], [-3.207, 3.175, -7.484], [-6.461, 3.207, -7.461], [-0.05, 5.165, -7.392], [-6.482, 5.174, -7.374], [-3.269, 5.171, -7.339], [-8.131, 0.6, -6.56], [-4.881, 0.61, -6.529], [-1.64, 0.6, -6.529], [-1.592, 2.575, -6.539], [-8.105, 2.581, -6.535], [-4.825, 2.583, -6.522], [-4.86, -0.01, -4.613], [-4.855, 3.242, -4.692], [-1.62, -0.014, -4.613], [-1.612, 3.236, -4.708], [-8.098, -0.005, -4.63], [-8.099, 3.241, -4.707], [-6.478, 2.62, -3.74], [-6.478, 0.64, -3.74], [-3.239, 2.62, -3.74], [-3.239, 0.64, -3.74], [0.0, 2.62, -3.74], [0.0, 0.64, -3.74], [-3.239, 0.008, -1.87], [-3.239, 3.253, -1.87], [0.0, 0.008, -1.87], [0.0, 3.253, -1.87], [-6.478, 0.008, -1.87], [-6.478, 3.253, -1.87], [-4.858, 2.62, -0.935], [-4.858, 0.64, -0.935], [-1.619, 2.62, -0.935], [-1.619, 0.64, -0.935], [-8.097, 2.62, -0.935], [-8.097, 0.64, -0.935], [-1.619, 0.008, 0.935], [-1.619, 3.253, 0.935], [-8.097, 0.008, 0.935], [-8.097, 3.253, 0.935], [-4.858, 0.008, 0.935], [-4.858, 3.253, 0.935], [-3.239, 2.62, 1.87], [-3.239, 0.64, 1.87], [0.0, 2.62, 1.87], [0.0, 0.64, 1.87], [-6.478, 2.62, 1.87], [-6.478, 0.64, 1.87], [0.0, 0.008, 3.74], [0.0, 3.253, 3.74], [-6.478, 0.008, 3.74], [-6.478, 3.253, 3.74], [-3.239, 0.008, 3.74], [-3.239, 3.253, 3.74], [-1.622, 2.616, 4.603], [-1.615, 0.65, 4.644], [-8.088, 2.607, 4.653], [-8.088, 0.621, 4.725], [-4.865, 2.616, 4.648], [-4.868, 0.635, 4.689], [-1.587, 5.232, 6.468], [-4.906, 5.199, 6.514], [-8.046, 5.188, 6.568], [-1.633, 3.262, 6.497], [-4.928, 3.221, 6.58], [-8.041, 3.203, 6.594], [-3.264, 0.661, 7.319], [-0.017, 2.58, 7.316], [-3.248, 2.633, 7.342], [-9.682, 0.615, 7.431], [-6.482, 2.524, 7.551], [-6.449, 0.54, 7.647], [-2.77, 0.276, 9.132], [-0.226, 3.085, 9.237], [-0.365, 0.255, 9.328], [-3.279, 2.988, 9.352], [-6.364, 5.097, 9.467], [-6.444, 3.049, 9.618], [-4.564, 0.53, 10.257], [-4.742, 2.442, 10.345], [-8.625, 2.956, 10.478], [-1.832, 3.492, 10.683], [-8.143, 0.337, 11.302], [-0.308, 2.807, 11.725], [-2.094, 5.027, 11.786], [-3.96, 0.07, 12.192], [-1.328, 1.366, 12.54], [-3.844, 2.684, 12.88], [-9.076, 5.257, 13.881], [-5.678, 0.047, 14.754], [-7.259, 2.746, 14.804], [-0.7, 2.794, 14.924], [-2.406, 0.178, 14.94], [-8.828, 0.128, 16.487], [-4.04, 2.734, 16.308], [-8.85, 2.737, 17.386], [-4.019, 0.127, 17.297], [-1.583, 4.052, 17.355], [-6.422, 1.439, 17.329], [-1.603, 1.448, 18.289], [-6.416, 4.042, 18.274], [-8.125, 1.35, 19.812], [-3.27, 3.959, 19.735], [-9.611, 4.138, 19.81], [-4.765, 1.53, 19.735], [-6.445, 4.05, 21.3], [-1.577, 1.438, 21.274], [-6.445, 1.436, 22.21], [-1.57, 4.049, 22.208], [-8.853, 2.751, 22.26], [-4.025, 0.136, 22.117], [-8.856, 0.157, 23.328], [-4.035, 2.74, 23.126]]}, "structure_relaxed_in_r2scan": {"lattice_angstrom": [[0.0, 5.226, 0.0], [-9.716, 0.0, 0.0], [-2.032, -1.156, 39.637]], "species": ["Sb", "Sb", "Sb", "Sb", "Zn", "Sb", "Ti", "Ti", "O", "Sb", "O", "Ti", "Ti", "O", "O", "Ti", "Zn", "Zn", "O", "O", "O", "Zn", "O", "O", "O", "Zn", "Zn", "Zn", "O", "O", "O", "Zn", "Zn", "Zn", "Zn", "O", "Zn", "O", "Zn", "O", "Zn", "O", "Zn", "O", "Zn", "O", "Zn", "O", "Zn", "O", "Zn", "O", "Zn", "O", "Zn", "O", "Zn", "O", "Zn", "O", "Zn", "O", "Zn", "O", "Zn", "O", "Zn", "O", "Zn", "O", "Zn", "O", "Zn", "O", "Zn", "O", "Zn", "O", "Zn", "O", "Zn", "O", "Zn", "Zn", "Zn", "O", "O", "O", "O", "Zn", "Zn", "O", "Zn", "O", "Zn", "O", "Zn", "O", "Zn", "O", "O", "Ti", "Ti", "Ti", "Sb", "O", "O", "Ti", "Ti", "Sb", "Zn", "Sb", "Sb", "Sb", "Sb", "Sb", "Sb", "Ti", "Ti", "Ti", "Ti", "Sb", "Sb", "Sb", "Sb", "Sb", "Sb", "Sb", "Sb", "Ti", "Ti", "Ti", "Ti", "Sb", "Sb"], "cartesian_positions_angstrom": [[-0.451, 1.301, -15.047], [-8.483, 3.687, -15.021], [-3.553, 1.323, -14.9], [-5.217, 3.986, -14.89], [-6.141, 1.237, -13.667], [-8.413, 0.996, -12.464], [-7.155, 3.679, -12.403], [-4.299, 2.481, -12.172], [-3.267, 0.828, -11.763], [-1.436, 3.269, -11.662], [-5.424, 4.078, -11.701], [-4.914, 0.429, -10.706], [-1.973, 0.471, -10.508], [-7.861, 3.384, -10.383], [-4.677, 2.295, -10.12], [-8.231, 5.184, -10.093], [-0.17, 2.664, -9.461], [-3.018, 3.105, -9.42], [-3.382, 5.22, -9.355], [-0.192, 0.63, -9.346], [-6.605, 0.537, -9.342], [-6.41, 2.612, -9.317], [-9.698, 3.2, -7.594], [-3.205, 3.174, -7.473], [-6.466, 3.2, -7.49], [-0.057, 5.172, -7.419], [-6.495, 5.168, -7.396], [-3.275, 5.165, -7.342], [-8.139, 0.603, -6.568], [-4.894, 0.607, -6.535], [-1.644, 0.602, -6.534], [-1.584, 2.579, -6.537], [-8.11, 2.584, -6.55], [-4.835, 2.581, -6.534], [-4.861, -0.01, -4.625], [-4.856, 3.241, -4.694], [-1.619, -0.01, -4.626], [-1.612, 3.239, -4.7], [-8.1, -0.002, -4.648], [-8.099, 3.242, -4.711], [-6.478, 2.62, -3.74], [-6.478, 0.64, -3.74], [-3.239, 2.62, -3.74], [-3.239, 0.64, -3.74], [0.0, 2.62, -3.74], [0.0, 0.64, -3.74], [-3.239, 0.008, -1.87], [-3.239, 3.253, -1.87], [0.0, 0.008, -1.87], [0.0, 3.253, -1.87], [-6.478, 0.008, -1.87], [-6.478, 3.253, -1.87], [-4.858, 2.62, -0.935], [-4.858, 0.64, -0.935], [-1.619, 2.62, -0.935], [-1.619, 0.64, -0.935], [-8.097, 2.62, -0.935], [-8.097, 0.64, -0.935], [-1.619, 0.008, 0.935], [-1.619, 3.253, 0.935], [-8.097, 0.008, 0.935], [-8.097, 3.253, 0.935], [-4.858, 0.008, 0.935], [-4.858, 3.253, 0.935], [-3.239, 2.62, 1.87], [-3.239, 0.64, 1.87], [0.0, 2.62, 1.87], [0.0, 0.64, 1.87], [-6.478, 2.62, 1.87], [-6.478, 0.64, 1.87], [0.0, 0.008, 3.74], [0.0, 3.253, 3.74], [-6.478, 0.008, 3.74], [-6.478, 3.253, 3.74], [-3.239, 0.008, 3.74], [-3.239, 3.253, 3.74], [-1.621, 2.615, 4.612], [-1.616, 0.65, 4.648], [-8.087, 2.611, 4.664], [-8.086, 0.628, 4.711], [-4.868, 2.617, 4.664], [-4.866, 0.637, 4.693], [-1.596, 5.254, 6.491], [-4.887, 5.213, 6.538], [-8.031, 5.201, 6.564], [-1.625, 3.281, 6.492], [-4.928, 3.232, 6.588], [-8.029, 3.219, 6.588], [-3.252, 0.676, 7.36], [-0.008, 2.609, 7.326], [-3.242, 2.655, 7.335], [-9.667, 0.652, 7.414], [-6.484, 2.526, 7.571], [-6.445, 0.549, 7.642], [-2.726, 0.535, 9.232], [-0.151, 3.296, 9.196], [-0.296, 0.232, 9.3], [-3.242, 2.904, 9.367], [-6.36, 5.078, 9.464], [-6.437, 3.038, 9.603], [-4.596, 0.547, 10.289], [-4.736, 2.475, 10.395], [-8.595, 3.053, 10.482], [-1.836, 3.53, 10.676], [-8.131, 0.398, 11.326], [-0.355, 2.716, 11.646], [-2.19, 5.005, 11.785], [-4.052, 0.097, 12.224], [-1.439, 1.381, 12.519], [-3.909, 2.699, 13.001], [-9.116, 5.34, 13.846], [-5.679, 0.046, 14.826], [-7.274, 2.734, 14.889], [-0.795, 2.72, 14.932], [-2.39, 0.15, 14.96], [-8.849, 0.063, 16.449], [-4.062, 2.7, 16.324], [-8.874, 2.685, 17.39], [-4.032, 0.094, 17.322], [-1.605, 4.002, 17.374], [-6.442, 1.397, 17.375], [-1.612, 1.396, 18.3], [-6.428, 4.0, 18.302], [-8.135, 1.303, 19.808], [-3.28, 3.918, 19.752], [-9.632, 4.093, 19.803], [-4.782, 1.492, 19.756], [-6.474, 4.023, 21.296], [-1.591, 1.384, 21.263], [-6.462, 1.408, 22.212], [-1.596, 4.003, 22.21], [-8.876, 2.707, 22.211], [-4.042, 0.091, 22.149], [-8.888, 0.106, 23.274], [-4.024, 2.694, 23.105]]}}], "notes_on_the_results": {"notes": ["in cell 1 one or more of the contact's atoms have at least four O neighbours, as in their oxide, which the mixed layer's thickness can miss; the barrier is that of this reacted interface", "in cell 1 the two interfaces together hold much more O than the semiconductor's formula gives, as the search could add and remove atoms; a real contact with less O to draw on could have another barrier", "at electron barriers under 0.37 eV the Fermi level is inside r²SCAN's own conduction band, whose electrons may hold the barrier up", "in its cell the two crystals have mixed, so the interface isn't abrupt: the barrier there is that of the mixed layer found, and not of the contact's own crystal and face, and the interface energy includes the heat of that reaction, as far as this thin cell and short search let it go", "the search could add or remove atoms at the chemical potentials given, as if from a reservoir, and the interface energy includes what that gained; had the two crystals been their only source, with pure elements left over, the same cells would give 0.09 J/m², or less if those elements reacted in turn"]}, "run_times": ["structure search with the learned potential PET-MAD, 2 runs (130 to 135 atoms): 587 to 700 s each on 16 vCPUs (AMD EPYC).", "r²SCAN relaxation in our DFT code (135 atoms): 222 s on 16 vCPUs (AMD EPYC).", "r²SCAN single point in our DFT code (135 atoms): 618 s on 16 vCPUs (AMD EPYC)."]}